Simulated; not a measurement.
{"formula": "Y3RuRh", "space_group": "P2_1/c", "property": "electric field gradients and quadrupole couplings", "method": {"name": "r²SCAN", "program": "dft", "known_error": "In our tests on 74 crystals, 83 quadrupole couplings of various elements lay typically 10% from the measured ones, and within 25% four times in five, though small ones can be far off."}, "notes": ["The gradients are for atoms at rest. Vzz is the tensor's principal value of largest size. A coupling is the size of eQVzz/h, for the isotope's tabulated quadrupole moment Q (Stone, IAEA, INDC(NDS)-0833, 2021). A site's number counts its element's sites in the structure's order."], "caution": "Some of these results are doubtful; see the notes after them.", "values": {"sites": {"Y1": {"Vzz_1e21_V_per_m2": 4.59, "asymmetry": 0.54}, "Y2": {"Vzz_1e21_V_per_m2": 4.73, "asymmetry": 0.27}, "Y3": {"Vzz_1e21_V_per_m2": 5.47, "asymmetry": 0.76}, "Ru": {"Vzz_1e21_V_per_m2": 7.36, "asymmetry": 0.78, "Vzz_axis": "at 39° to its shortest bond (to Y)", "isotope": "101Ru", "quadrupole_coupling_size_MHz": 81.9, "highest_NQR_line_MHz": 22.5}, "Rh": {"Vzz_1e21_V_per_m2": 8.84, "asymmetry": 0.95}}}, "structure": {"cell": {"a": 8.635, "b": 7.305, "c": 7.933, "beta": 112.09}, "sites": [["Y", "4e", 0.0271, 0.0097, 0.2128], ["Y", "4e", 0.2851, 0.6596, 0.1044], ["Y", "4e", 0.3601, 0.1974, 0.9693], ["Ru", "4e", 0.1023, 0.1752, 0.5658], ["Rh", "4e", 0.3835, 0.5219, 0.7949]], "relaxed_in": "r²SCAN", "starting_structure": "a calculated one from the Alexandria database"}, "ground_state": {"method": "r²SCAN", "program": "dft", "energy_above_hull_meV_per_atom": 63, "magnetic_order": "none"}, "notes_on_the_results": {"notes": ["By Löwdin's projections, Ru's d orbitals hold 7.66 electrons, and dxy + dx²−y² − (dxz + dyz)/2 − dz² is −0.04, with z along the axis of Vzz. These counts move charge from anions to cations, so they compare only between sites with like neighbours, and to about 0.03 electron. A positive imbalance makes Vzz more positive, but uneven p orbitals, which aren't counted, often outweigh it.", "At Y1, Y2, Y3 and Rh, a coarser mesh of k-points may change the gradient by up to a quarter, or by 0.04 × 10²¹ V/m² where it is small.", "Where the asymmetry is near 1, Vzz's sign and axis say little."]}, "run_times": {"this_property": ["r²SCAN single point with electric field gradients, 2 runs (20 atoms): 34 s (192 k-points) and 2.0 min (420 k-points) on 16 vCPUs (Intel Xeon).", "r²SCAN single point (20 atoms, 192 k-points): 48 s on 16 vCPUs (Intel Xeon).", "Together these used 54 vCPU-minutes."]}}